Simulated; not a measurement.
{"formula": "KLi3TiO4", "space_group": "P-1", "property": "relaxed structure and formation energy", "method": {"name": "r²SCAN", "program": "dft", "known_error": "On oxides and halides in our tests, it missed measured formation enthalpies by 0.07 eV per atom and volumes by 1% on average. Its competing phases and elements may have used any of our builds. Put on one zero, their energies agreed within 0.13 meV per atom in nine of ten, but about one magnetic run in fifty ended in another state."}, "notes": ["A learned potential took the relaxation's first steps, and DFT finished it. No distortion of lower symmetry was looked for, except any that an order of spins or orbitals brings, so the crystal may be unstable against one.", "The hull is built from a list of measured and predicted phases of these elements, in the same method. Most of those were relaxed by a learned potential and then loosely by DFT, which in a few left the potential's cell as it was.", "In our tests the cohesive energies of 22 transition metals missed by 0.4 eV per atom on average, and a compound carries its elements' errors in proportion.", "A label such as K1 counts that element's sites, in the structure's order.", "The formation energy is relative to bcc K, bcc Li, ω-Ti (lower in r²SCAN than its usual form) and O₂ molecules.", "Our list of phases has no other structure of this formula, so none was compared.", "The relaxed crystal is itself among the listed phases, one from the Materials Project.", "In a wide-gap oxide of Ti, V, Nb, Ta, Mo or W, the gap in r²SCAN is typically 0 to 15% below the measured edge of absorption, by our tests."], "values": {"formation_energy_eV_per_atom": -2.538, "energy_above_hull_meV_per_atom": 0, "cohesive_energy_eV_per_atom": 4.94, "band_gap_eV": 5.3, "gap_is_direct": false, "least_direct_gap_eV": 5.31, "density_g_per_cm3": 2.71, "volume_Å3_per_atom": 11.71, "magnetic_order": "none", "dimensions_of_bonding": 3, "is_polar": false, "nearest_neighbours_Å": {"Ti–O": 1.82, "Li–O": 1.92, "K–O": 2.72}, "neighbours": {"K1": "8 O at 2.75 to 2.95 Å [KO₈ cube]", "K2": "8 O at 2.72 to 3.09 Å and 6 Li at 3.02 to 3.17 Å [KO₈ cube; 1 more O at 3.54 Å]", "Li1, Li2, Li4 and Li5": "4 O at 1.93 to 2.17 Å [LiO₄, with angles of 84 to 120°]", "Li3 and Li6": "4 O at 1.92 to 2.14 Å [LiO₄, with angles of 86 to 122°]", "Ti1 and Ti2": "4 O at 1.82 to 1.83 Å [TiO₄ tetrahedron, angles 101 to 115°]", "O1, O2, O3, O4, O5, O6 and O8": "1 Ti at 1.82 to 1.83 Å, 3 Li at 1.92 to 2.16 Å and 2 K at 2.72 to 3.09 Å", "O7": "1 Ti at 1.82 Å, 3 Li (1 at 1.92, 1 at 1.93 and 1 at 2.17 Å) and 2 K at 2.75 and 2.86 Å"}, "shortest_distances_of_other_pairs_Å": {"Li–Li": 2.64, "Li–Ti": 2.67, "K–K": 3.07, "K–Ti": 3.19, "Ti–Ti": 3.85}, "lowest_mixture_of_other_formulas": [{"formula": "Li4TiO4", "space_group": "Cmcm", "share_of_atoms": 0.5, "formation_energy_eV_per_atom": -2.585, "structure_is_from": "the Materials Project"}, {"formula": "K2Li2TiO4", "space_group": "P2_1/c", "share_of_atoms": 0.5, "formation_energy_eV_per_atom": -2.432, "structure_is_from": "the Materials Project"}], "energy_above_that_mixture_meV_per_atom": -29}, "structure": {"cell": {"a": 5.892, "b": 7.509, "c": 9.995, "alpha": 83.3, "beta": 76.51, "gamma": 79.53}, "sites": [["K", "2i", -0.0049, 0.3806, 0.3866], ["K", "2i", 0.0373, 0.1385, 0.1272], ["Li", "2i", 0.1893, 0.4489, 0.8979], ["Li", "2i", 0.1753, 0.9445, 0.3969], ["Li", "2i", 0.1888, 0.1831, 0.6467], ["Li", "2i", 0.4373, 0.0487, 0.8777], ["Li", "2i", 0.4616, 0.5694, 0.3747], ["Li", "2i", 0.466, 0.3113, 0.1176], ["Ti", "2i", 0.1678, 0.7007, 0.1485], ["Ti", "2i", 0.4492, 0.7952, 0.632], ["O", "2i", 0.141, 0.2052, 0.8485], ["O", "2i", 0.1765, 0.7066, 0.3291], ["O", "2i", 0.1867, 0.9438, 0.5921], ["O", "2i", 0.1859, 0.4753, 0.0921], ["O", "2i", 0.3536, 0.6121, 0.7581], ["O", "2i", 0.3631, 0.8397, 0.0294], ["O", "2i", 0.3746, 0.3332, 0.5111], ["O", "2i", 0.3813, 0.102, 0.2766]], "relaxed_in": "r²SCAN", "before_relaxation": {"source": "a calculated one from the Materials Project", "space_group": "P-1", "cell": {"a": 5.992, "b": 7.65, "c": 10.149, "alpha": 83.47, "beta": 76.41, "gamma": 79.65}, "sites": [["K", "2i", 0.0027, 0.3815, 0.3855], ["K", "2i", 0.0466, 0.1412, 0.1275], ["Li", "2i", 0.1856, 0.4466, 0.8977], ["Li", "2i", 0.1911, 0.9412, 0.3977], ["Li", "2i", 0.1926, 0.1752, 0.6466], ["Li", "2i", 0.4347, 0.0467, 0.8776], ["Li", "2i", 0.4668, 0.5735, 0.3718], ["Li", "2i", 0.4794, 0.3218, 0.1118], ["Ti", "2i", 0.167, 0.7046, 0.1489], ["Ti", "2i", 0.4436, 0.7907, 0.6341], ["O", "2i", 0.1392, 0.2041, 0.8485], ["O", "2i", 0.1799, 0.7084, 0.3278], ["O", "2i", 0.1836, 0.9366, 0.5949], ["O", "2i", 0.1929, 0.4818, 0.089], ["O", "2i", 0.3477, 0.6083, 0.7579], ["O", "2i", 0.3613, 0.8415, 0.031], ["O", "2i", 0.3763, 0.3292, 0.511], ["O", "2i", 0.3904, 0.103, 0.2765]]}}, "notes_on_the_results": {"notes": ["Through their 4 O, Li1, Li3, Li5 and Li6 each share edges with 1 Li and 1 Ti, and corners with 6 Li (Li–O–Li 95 to 159°) and 2 Ti. Through their 4 O, Li2 and Li4 each share edges with 2 Li, and corners with 4 Li (Li–O–Li 98 to 155°) and 4 Ti. Through its 4 O, each Ti shares edges with 2 Li, and corners with 8 Li. That count leaves out K.", "No moments survive from a start with parallel spins.", "The band gap is indirect, from a point near k = (0.14, 0.31, 0.52) to a point near k = (−0.03, 0.25, 0.42). At their nearest, the two edges' k-points lie 0.18 Å⁻¹ apart. The least direct gap lies at a point near k = (0.09, 0.28, 0.47). Here k is in the reciprocal axes of the conventional cell."]}, "run_times": {"relaxation_and_ground_state": ["The learned potential PET-MAD, first guess at the structure, which DFT may not use (36 atoms): 13 s on 4 vCPUs (AMD EPYC).", "r²SCAN single point, 2 runs (36 atoms): 25 s (24 k-points, spin-polarised) and 36 s (100 k-points) on 16 vCPUs (Intel Xeon).", "r²SCAN relaxation (36 atoms, 24 k-points, 5 steps): 21 s on 16 vCPUs (Intel Xeon).", "r²SCAN single point with band energies, 3 runs (36 atoms, 24 k-points): from 10 s (bands at 30 k-points) to 32 s (bands at 118 k-points) on 16 vCPUs (Intel Xeon), summing to 57 s.", "Together these used 38 vCPU-minutes."]}}